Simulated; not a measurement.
{"formula": "KMoO3(IO3)", "space_group": "P2_1/c", "property": "band gap", "method": {"name": "HSE06, without phonons or spin–orbit coupling, but for the values that name the coupling", "program": "dft"}, "notes": ["The change that spin–orbit coupling makes to the gap is from HSE06 made self-consistent with it."], "values": {"band_gap_eV": 4.35, "gap_type": "direct", "valence_top_at": "Γ", "conduction_bottom_at": "Γ", "least_direct_gap_eV": 4.35, "band_gap_with_spin_orbit_eV": 4.33, "least_direct_gap_with_spin_orbit_eV": 4.33}, "structure": {"cell": {"a": 7.536, "b": 7.497, "c": 10.77, "beta": 112.26}, "sites": [["K", "4e", 0.0847, 0.2302, 0.4259], ["Mo", "4e", 0.4889, 0.4984, 0.2199], ["I", "4e", 0.3092, 0.6756, 0.4552], ["O", "4e", 0.0651, 0.7145, 0.3519], ["O", "4e", 0.2703, 0.5473, 0.589], ["O", "4e", 0.268, 0.5693, 0.1011], ["O", "4e", 0.3487, 0.0259, 0.8678], ["O", "4e", 0.3555, 0.0505, 0.3566], ["O", "4e", 0.4717, 0.2421, 0.6981]], "relaxed_in": "r²SCAN", "starting_structure": "a calculated one from the Materials Project"}, "ground_state": {"method": "r²SCAN", "program": "dft", "energy_above_hull_meV_per_atom": 0, "band_gap_eV": 3.38, "band_gap_with_spin_orbit_eV": 3.36, "magnetic_order": "none"}, "notes_on_the_results": {"on_the_method": {"known_error": "In our tests on 35 oxides of early transition metals to which it gave over 4 eV, HSE06's gap was always wider than the measured one, mostly an edge of absorption, by 1.0 eV on average."}}, "run_times": {"this_property": ["HSE06 single point with band energies (36 atoms, 12 k-points, bands at 6 k-points): 38 s on 16 vCPUs (AMD EPYC).", "HSE06 single point (36 atoms, 12 k-points): 24 s on 16 vCPUs (AMD EPYC).", "HSE06+SOC single point (36 atoms, 12 k-points): 1.7 min on 32 vCPUs (AMD EPYC).", "Together these used 71 vCPU-minutes."]}}